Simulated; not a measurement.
{"formula": "Na3Zn2RhO6", "space_group": "C2/m", "property": "magnetic ground state among collinear orders", "method": {"name": "r²SCAN", "program": "dft", "known_error": "On oxides and halides that come out as metals without a U in our tests, it told rightly whether a magnet has a net moment or is an antiferromagnet in 25 of 44, and gave moments to 32 of 38 that have no magnetic order. Its competing phases and elements may have used any of our builds. Put on one zero, their energies agreed within 0.13 meV per atom in nine of ten, but about one magnetic run in fifty ended in another state."}, "notes": ["The moments are spins alone, and a site's is that within a sphere whose radius is about 0.4 of its atom's shortest bond. That holds only a third to three quarters of a 4d or 5d ion's spin.", "A label such as O1 counts that element's sites, in the structure's order.", "Without a U, r²SCAN can turn an insulating oxide or halide with moments into a metal.", "r²SCAN can give a metal moments that are too large, or that the real one lacks, and can choose the wrong order."], "caution": "Some of these results are doubtful; see the notes after them.", "structure": {"cell": {"a": 5.318, "b": 9.203, "c": 5.542, "beta": 108.82}, "sites": [["Na", "2a", 0, 0, 0], ["Na", "4g", 0, 0.3293, 0], ["Zn", "4h", 0, 0.1668, 0.5], ["Rh", "2d", 0, 0.5, 0.5], ["O", "4i", 0.2543, 0, 0.7031], ["O", "8j", 0.2254, 0.3424, 0.7053]], "relaxed_in": "r²SCAN", "starting_structure": "a calculated one from the Alexandria database"}, "values": {"magnetic_order": "antiferromagnetic", "kind_of_order_is_decided_in_this_method": false, "net_moment_μB_per_formula_unit": 0.0, "site_moments_μB": {"Zn": [0.03, -0.03], "Rh": [0.86, -0.86], "O1": [0.14, -0.14], "O2": [0.13, -0.13]}, "list_of_orders": [{"order": "the ground state's order (spins opposed in none of the Rh–Rh pairs at 5.32 Å, all at 5.54 Å and all at 6.32 Å)", "energy_meV_per_magnetic_atom": -1.8}, {"order": "parallel spins", "energy_meV_per_magnetic_atom": 0}, {"order": "spins opposed in 1/3 of the Rh–Rh pairs at 5.32 Å, all at 5.54 Å and half at 6.32 Å", "energy_meV_per_magnetic_atom": 31}, {"order": "spins opposed in 2/3 of the Rh–Rh pairs at 5.32 Å, all at 5.54 Å and none at 6.32 Å", "energy_meV_per_magnetic_atom": 81}]}, "ground_state": {"method": "r²SCAN", "program": "dft", "energy_above_hull_meV_per_atom": 15}, "notes_on_the_results": {"notes": ["By their coarse meshes of k-points, the list's energies can be several meV off.", "The magnetic order is undecided, since the lowest states are too close to rank with confidence. One of them has a net moment of 2.0 μB per formula unit, and the values are for another. Spins are parallel out to 5.32 Å, and opposed in all of the Rh–Rh pairs at 5.54 Å and in all at 6.32 Å. The spins form alternating (001) layers, 5.2 Å apart.", "This is the lowest state found from eight collinear starts. The list's distances and energies, per Rh, are from rougher runs with fewer k-points, on the structure relaxed from parallel spins. With the full k-points, and relaxed only where that promised a gain, this state lies 2.0 meV per Rh below parallel spins. Relaxing this order promised next to no gain, so its structure is the one to which the parallel start relaxed. The list leaves out further states, from +85 up.", "The ground state leaves out spin–orbit coupling, which is strong on Rh, and can change or remove the moments, and with them the order and any gap."]}}